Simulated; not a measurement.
{"formula": "MnRhTiS4", "space_group": "Cm", "property": "lattice thermal conductivity", "of": {"temperature_K": 300}, "method": {"name": "the phonons' Boltzmann equation with three-phonon, four-phonon and isotope scattering but none by electrons or spins, and wave-like tunnelling between branches, on forces from r²SCAN", "program": "The DFT code, phono3py 4.13 and FourPhonon 1.3, with our own scripts for the force constants", "known_error": "In our test on six metals, against the lattice's part in published calculations that have the electrons' scattering, three came within 15% and three were about 2 to 4 times too high, and four carbides and nitrides that we checked for their high values were 4 to 9 times too high."}, "notes": ["The crystal is taken as perfectly ordered, and any mixing of its elements on one kind of site, as in a solid solution, would usually lower the conductivity, and greatly if their masses differ widely.", "The conductivity is a mean over directions, for the perfect lattice as it is at 0 K, whether or not that survives to this temperature.", "The force constants were fitted to the forces in 206 randomly displaced supercells, without the long-range forces of Born charges, which need a gap.", "The forces are those of the ferrimagnetic state that was calculated, at 0 K. Heat that the spins carry is left out, and so is their scattering of phonons. That scattering would lower the lattice's part, above all where the spins are disordered.", "In r²SCAN the crystal has no gap, or one of under 0.1 eV. Heat that electrons carry, which is most of a good metal's, is left out, and so is their scattering of phonons. In our test, InAs, InSb and black phosphorus, whose calculated gaps are under 0.1 eV, came within 13% of their measured conductivities. Cu, TiC and θ-TaN came within 15% of the lattice's part in published calculations that have that scattering, but W was 4 times as high. Al was about 2 to 3.5 times as high as published even without it. TiN, HfN, TaC and NbC, which were checked for their high values, were 4 to 9 times as high as published lattice parts.", "The strongest bonds set the cubic forces' share, which says little of a loosely held atom.", "The carriers' medians are weighted by the heat that each mode carries, and that of the free path needn't be the product of the other two. These medians follow whichever modes still carry the heat, so more scattering can raise them.", "Branches are counted from the lowest at each wavevector.", "The phonons' mesh has 1,530 wavevectors, and a listed mode's share of the heat is that of all its equivalent wavevectors together. The modes nearest Γ also stand for the longer waves that the mesh misses, so their shares, and those of the lowest frequencies, depend on the mesh.", "Tunnelling between branches is in the conductivity, and is left out of the shares of the heat and of the medians.", "An element's sites are numbered in the order in which the structure lists them.", "The heat capacity and the diffusivity too are the vibrations' alone.", "The supercells' electrons are smeared by 0.2 eV, which weakens any anomaly that comes from the Fermi surface.", "Wavevectors q are in the reciprocal axes of the conventional cell.", "The remaining notes are on the crystal's structure and ground state.", "Without a U, r²SCAN can turn an insulating sulfide or selenide with moments into a metal, as r²SCAN did GaV₄S₈ in our tests, though most such metals had no gap in HSE06 either.", "r²SCAN can give a metal moments that are too large, or that the real one lacks, and can choose the wrong order."], "structure": {"cell": {"a": 12.959, "b": 3.466, "c": 5.922, "beta": 115}, "sites": [["Mn", "2a", 0, 0, 0], ["Rh", "2a", 0.2566, 0, 0.2907], ["Ti", "2a", 0.7417, 0, 0.6902], ["S", "2a", 0.1157, 0, 0.4576], ["S", "2a", 0.3565, 0, 0.0141], ["S", "2a", 0.6401, 0, 0.9884], ["S", "2a", 0.8785, 0, 0.5364]], "relaxed_in": "r²SCAN", "starting_structure": "a calculated one from the Open Quantum Materials Database"}, "values": {"conductivity_W_per_m_K": 2.2, "conductivity_by_axis_W_per_m_K": {"a": 1.7, "b": 2.8, "c": 2.1}, "principal_conductivities_W_per_m_K": [1.6, 2.1, 2.8], "isotopically_pure_conductivity_W_per_m_K": 2.2, "conductivity_in_100_nm_grains_W_per_m_K": 1.8, "conductivity_by_axis_within_one_100_nm_grain_W_per_m_K": {"a": 1.3, "b": 2.5, "c": 1.6}, "frequency_below_which_heat_is_carried_in_100_nm_grains_cm-1": {"50%": 70, "90%": 144}, "percent_of_heat_by_the_lowest_three_branches_in_100_nm_grains": 80, "lattice_thermal_diffusivity_mm2_per_s": 1.0, "isochoric_heat_capacity_MJ_per_m3_K": 2.18, "heat_carriers": {"median_free_path_nm": 15, "median_speed_km_per_s": 2.8, "median_lifetime_ps": 5.0, "percent_of_heat_capacity_that_carries_half_the_heat": 0.95}, "frequency_below_which_heat_is_carried_cm-1": {"50%": 60, "90%": 133}, "percent_of_heat_by_frequency_cm-1": {"0 to 40": 29, "40 to 60": 21, "60 to 80": 20, "80 to 100": 10, "100 to 120": 5, "120 to 140": 5, "140 to 160": 2, "160 to 180": 1, "over 180": 5}, "percent_of_heat_by_branch": {"1": 23, "2": 28, "3": 33, "4": 3, "5": 3, "6": 3, "7 to 21": 8}, "modes_that_carry_the_most_heat": [{"branch": 3, "at": "q = (1/5, 0, 0)", "equivalent_wavevectors": 2, "frequency_cm-1": 28, "speed_km_per_s": 4.9, "lifetime_ps": 42, "percent_of_heat": 3.8}, {"branch": 3, "at": "q = (0, 0, 1/9)", "equivalent_wavevectors": 2, "frequency_cm-1": 38, "speed_km_per_s": 5.4, "lifetime_ps": 18, "percent_of_heat": 2.2}, {"branch": 3, "at": "q = (0, 1/17, 0)", "equivalent_wavevectors": 2, "frequency_cm-1": 33, "speed_km_per_s": 5.7, "lifetime_ps": 17, "percent_of_heat": 2.1}, {"branch": 3, "at": "q = (1/5, 0, −1/9)", "equivalent_wavevectors": 2, "frequency_cm-1": 38, "speed_km_per_s": 5.3, "lifetime_ps": 14, "percent_of_heat": 1.8}, {"branch": 3, "at": "q = (1/5, 1/17, −1/9)", "equivalent_wavevectors": 4, "frequency_cm-1": 47, "speed_km_per_s": 5.1, "lifetime_ps": 7.6, "percent_of_heat": 1.4}, {"branch": 3, "at": "q = (1/5, 1/17, 0)", "equivalent_wavevectors": 4, "frequency_cm-1": 41, "speed_km_per_s": 5.0, "lifetime_ps": 8.1, "percent_of_heat": 1.4}, {"branch": 2, "at": "q = (0, 1/17, 1/9)", "equivalent_wavevectors": 4, "frequency_cm-1": 30, "speed_km_per_s": 3.3, "lifetime_ps": 18, "percent_of_heat": 1.4}, {"branch": 3, "at": "q = (0, 1/17, 1/9)", "equivalent_wavevectors": 4, "frequency_cm-1": 49, "speed_km_per_s": 5.2, "lifetime_ps": 6.9, "percent_of_heat": 1.3}], "heat_capacity_weighted_anharmonic_linewidth_percent_of_frequency": 3.7, "cubic_forces_at_classical_thermal_displacements_percent_of_harmonic": 20, "four_phonon_percent_of_heat_carrying_phonons_scattering": 4, "tunnelling_percent_of_conductivity": 9}, "ground_state": {"method": "r²SCAN", "program": "dft", "energy_above_hull_meV_per_atom": 58, "magnetic_order": "ferrimagnetic"}, "notes_on_the_results": {"notes": ["The direction of the lowest principal value lies 8° from the normal to b and c.", "The conductivity would be 4% higher without four-phonon scattering, and unchanged in the relaxation-time approximation.", "Our own correction for the longest sound waves, which phono3py's mesh samples poorly, gives 11% of the conductivity.", "The grains' walls are taken to scatter every phonon. The conductivity in grains includes 0.20 W/(m K) of tunnelling, which was calculated again with the walls' scattering added to the modes' widths. The values by axis within one grain include tunnelling.", "Tunnelling isn't calculated again for the mean values without four-phonon scattering and with one isotope of each element, but is held at 0.20 W/(m K).", "By the fitted force constants, the lowest optical mode at Γ is 103 cm⁻¹, moving the atoms mostly along b, with 65% of its kinetic energy on Mn and 25% on Rh; and the lowest mode of the waves that double the cell, at the zone-boundary point q = (1, 0, 0), is 50 cm⁻¹, moving the atoms mostly along b, with 49% of its kinetic energy on Rh, 36% on S (14% on S4) and 15% on Ti. A mode can be low because its atoms are heavy, so these shares needn't show which atom is held most loosely.", "A separate calculation of its harmonic spectrum, by frozen waves, found no imaginary mode at its own wavevectors."]}, "run_times": {"this_property": ["Drawing of randomly displaced supercells: 1 s on 4 vCPUs (AMD EPYC).", "r²SCAN single point, 210 runs (spin-polarised): from 15 s (21 atoms, 48 k-points) to 81 s (35 atoms, 60 k-points) on 16 vCPUs (AMD EPYC), summing to 1.9 h.", "phono3py and FourPhonon, phonon Boltzmann transport with three-phonon scattering and randomly sampled four-phonon processes, after a fit of force constants to given forces (7 atoms, 1,530 three-phonon q-points): 5.5 min on 16 vCPUs (AMD EPYC).", "Together these used 32 vCPU-hours."]}}